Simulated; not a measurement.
{"formula": "TlMgFeCl5", "space_group": "C2/c", "property": "altermagnetism and spin splitting", "method": {"name": "r²SCAN+U+rVV10 (U = 2.5 eV on Fe)", "program": "dft", "known_error": "Its classing of a given order agreed with a second analysis for all 137 antiferromagnets in our tests, so it is as sure as the calculated order and structure."}, "notes": ["These values belong to the calculated collinear order, which may well not be the real one, and another order would have others.", "The values leave out spin–orbit coupling.", "The remaining notes are on the crystal's structure and ground state.", "In our tests on five chlorides and bromides, the gap in r²SCAN with a U was up to 1.5 eV too narrow.", "r²SCAN+U+rVV10 can choose the wrong magnetic order, or give one to a crystal that really has none."], "structure": {"cell": {"a": 8.429, "b": 11.42, "c": 9.085, "beta": 110.2}, "sites": [["Tl", "4e", 0, 0.3407, 0.25], ["Mg", "4a", 0, 0, 0], ["Fe", "4e", 0, 0.6813, 0.25], ["Cl", "4e", 0, 0.0702, 0.25], ["Cl", "8f", 0.1105, 0.2004, 0.6012], ["Cl", "8f", 0.1924, 0.4281, 0.9488]], "relaxed_in": "r²SCAN+U+rVV10 (U = 2.5 eV on Fe)", "starting_structure": "a calculated one from the Alexandria database"}, "values": {"is_altermagnet": false, "largest_spin_moment_within_a_sphere_μB": 3.51}, "ground_state": {"method": "r²SCAN+U+rVV10", "program": "dft", "energy_above_hull_meV_per_atom": 61, "magnetic_order": "antiferromagnetic"}, "notes_on_the_results": {"notes": ["In the calculated order, spins are parallel out to 5.26 Å, and opposed in all of the Fe–Fe pairs at 6.15 Å and in all at 7.10 Å. The real crystal's pattern can be another.", "It isn't an altermagnet, since a translation takes one spin's atoms to the other's, which makes the two spins' bands the same at every k-point. None of the orders that were searched is one."]}}